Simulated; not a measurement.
{"formula": "C8H16O5Sn", "space_group": "C2/c", "property": "Mössbauer parameters", "of": {"nucleus": "119Sn"}, "method": {"name": "r²SCAN+rVV10", "program": "dft", "known_error": "In our tests its isomer shifts missed 27 measured ones by 0.12 mm/s on average, and its splittings were typically a quarter off, and too large for tin(II)."}, "notes": ["The parameters are for atoms at rest. Velocities are for the γ ray of 23.87 keV. The splitting has the sign of eQVzz, for the excited level's tabulated quadrupole moment Q of −132 mb (Stone, IAEA, INDC(NDS)-0833, 2021).", "The isomer shift is against CaSnO₃ or SnO₂, from the density at the nucleus by a straight line that is fitted to the measured shifts of 27 sites. How well it ranks similar crystals hasn't been tested.", "Spin–orbit coupling is left out, which can move the gradients at and beside Sn. In our tests it moved some heavy elements' by next to nothing, and Bi's in Bi₂Se₃ by over half.", "The remaining notes are on the crystal's structure and ground state.", "The gap in r²SCAN+rVV10 is typically 20 to 30% too narrow, by our tests."], "values": {"sites": {"Sn": {"isomer_shift_mm_per_s": 1.51, "quadrupole_splitting_mm_per_s": 4.72, "Vzz_1e21_V_per_m2": -56.8, "asymmetry": 0.12, "Vzz_axis": "towards a neighbouring C"}}}, "structure": {"cell": {"a": 16.526, "b": 6.35, "c": 11.549, "beta": 117.95}, "sites": [["Sn", "4e", 0, 0.1397, 0.25], ["H", "8f", 0.0036, 0.416, 0.8198], ["H", "8f", 0.1654, 0.1173, 0.4524], ["H", "8f", 0.1596, 0.2053, 0.8176], ["H", "8f", 0.1693, 0.2784, 0.331], ["H", "8f", 0.1734, 0.0411, 0.7067], ["H", "8f", 0.1771, 0.3041, 0.1316], ["H", "8f", 0.1741, 0.4199, 0.6166], ["H", "8f", 0.1883, 0.4228, 0.0017], ["C", "8f", 0.0029, 0.1175, 0.9844], ["C", "8f", 0.1463, 0.1256, 0.3481], ["C", "8f", 0.1894, 0.0553, 0.81], ["C", "8f", 0.2069, 0.4375, 0.1055], ["O", "4e", 0, 0.4908, 0.25], ["O", "8f", 0.0015, 0.2516, 0.0626], ["O", "8f", 0.0086, 0.1563, 0.8818]], "relaxed_in": "r²SCAN+rVV10", "starting_structure": "a measured one from the Crystallography Open Database"}, "ground_state": {"method": "r²SCAN+rVV10", "program": "dft", "energy_above_hull_meV_per_atom": 119, "magnetic_order": "none"}, "notes_on_the_results": {"notes": ["By Löwdin's projections, Sn's valence shell holds 1.08 s and 1.46 p electrons, of which the p orbital along the axis of Vzz holds 0.67 electrons, and the two across it 0.40 each on average. These counts move charge from anions to cations, so they compare only between sites with like neighbours, and to about 0.03 electron. In our tests such counts followed large changes of a gradient, but not always those of about 10%. In a few test crystals an s electron was worth about +3.6 mm/s of shift, and a p electron −0.4."]}, "run_times": {"this_property": ["r²SCAN+rVV10 single point with electric field gradients (60 atoms, 72 k-points): 14 s on 16 vCPUs (AMD EPYC).", "r²SCAN+rVV10 single point (60 atoms, 72 k-points): 35 s on 16 vCPUs (AMD EPYC).", "Together these used 13 vCPU-minutes."]}}